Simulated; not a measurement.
{"formula": "Ca8Mg2Ga", "space_group": "C2/m", "property": "electric field gradients and quadrupole couplings", "method": {"name": "r²SCAN", "program": "dft", "known_error": "These runs use the DFT code's usual PAW data, as the ground state did."}, "notes": ["The gradients are for atoms at rest. Vzz is the tensor's principal value of largest size. A coupling is the size of eQVzz/h, for the isotope's tabulated quadrupole moment Q (Stone, IAEA, INDC(NDS)-0833, 2021). A site's number counts its element's sites in the structure's order.", "The gradients are those of the magnetic state, whose order, uneven filling of the orbitals or slight distortion can give a site a gradient or an asymmetry that the structure's symmetry forbids. Where it makes a site's atoms differ, the largest is given. An NQR line leaves out the hyperfine field of that order, which would split it."], "caution": "Some of these results are doubtful; see the notes after them.", "values": {"sites": {"Ca1": {"Vzz_1e21_V_per_m2": -2.26, "asymmetry": 0.4, "isotope": "43Ca", "quadrupole_coupling_size_MHz": 2.23, "highest_NQR_line_MHz": 0.471}, "Ca2": {"Vzz_1e21_V_per_m2": -1.64, "asymmetry": 0.14, "isotope": "43Ca", "quadrupole_coupling_size_MHz": 1.62, "highest_NQR_line_MHz": 0.345}, "Ca3": {"Vzz_1e21_V_per_m2": -0.3, "asymmetry": 0.31, "isotope": "43Ca", "quadrupole_coupling_size_MHz": 0.291, "highest_NQR_line_MHz": 0.062}, "Ca4": {"Vzz_1e21_V_per_m2": -0.81, "asymmetry": 0.99, "isotope": "43Ca", "quadrupole_coupling_size_MHz": 0.804, "highest_NQR_line_MHz": 0.154}, "Mg": {"Vzz_1e21_V_per_m2": -0.25, "asymmetry": 0.04, "isotope": "25Mg", "quadrupole_coupling_size_MHz": 1.19, "highest_NQR_line_MHz": 0.356}, "Ga": {"Vzz_1e21_V_per_m2": 2.23, "asymmetry": 0.46, "Vzz_axis": "at 26° to its shortest bond (to Ca)", "isotope": "69Ga", "quadrupole_coupling_size_MHz": 9.22, "highest_NQR_line_MHz": 4.78}}}, "structure": {"cell": {"a": 19.355, "b": 5.62, "c": 7.529, "beta": 109.17}, "sites": [["Ca", "4i", 0.094, 0, 0.4272], ["Ca", "4i", 0.1528, 0, 0.9561], ["Ca", "4i", 0.2964, 0, 0.7108], ["Ca", "4i", 0.4811, 0, 0.2125], ["Mg", "4i", 0.3207, 0, 0.2928], ["Ga", "2a", 0, 0, 0]], "relaxed_in": "r²SCAN", "starting_structure": "a calculated one from the Alexandria database"}, "ground_state": {"method": "r²SCAN", "program": "dft", "energy_above_hull_meV_per_atom": null, "magnetic_order": "ferromagnetic", "kind_of_order_is_decided_in_this_method": false}, "notes_on_the_results": {"notes": ["By Löwdin's projections in the DFT code, Ga's p orbital along the axis of Vzz holds 1.02 electrons, and the two across it 1.06 each on average. These counts move charge from anions to cations, so they compare only between sites with like neighbours, and to about 0.03 electron. In our tests an imbalance of under 0.2 electron followed the gradient poorly.", "At Ca1, Ca2, Ca3, Ca4 and Mg, a coarser mesh of k-points may change the gradient by up to a quarter, or by 0.04 × 10²¹ V/m² where it is small.", "Where the asymmetry is near 1, Vzz's sign and axis say little.", "The remaining notes are on the crystal's structure and ground state.", "The magnetic order is undecided, since the lowest states are too close to rank with confidence. DFT often gives a metal weak moments that the real one lacks, so this one's may not be real.", "We don't give the energy above the hull, which is in doubt."]}, "run_times": {"this_property": ["r²SCAN single point with electric field gradients (11 atoms, 540 k-points, spin-polarised): 1.7 min on 16 vCPUs (Intel Xeon).", "r²SCAN single point with electric field gradients on a coarser k-mesh as a check (11 atoms, 243 k-points, spin-polarised): 83 s on 16 vCPUs (Intel Xeon).", "r²SCAN single point, 2 runs (11 atoms, 243 k-points, spin-polarised): 96 s each on 16 vCPUs (AMD EPYC).", "Together these used 1.7 vCPU-hours."]}}